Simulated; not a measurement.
{"formula": "RbMnAcBr6", "space_group": "P-31c", "property": "relaxed structure and formation energy", "method": {"name": "r²SCAN+U+rVV10 (U = 1.7 eV on Mn)", "program": "dft", "known_error": "On oxides and halides with a U in our tests, it missed measured formation enthalpies by 0.03 eV per atom and volumes by 2% on average."}, "notes": ["A learned potential took the relaxation's first steps, and DFT finished it. No distortion of lower symmetry was looked for, except any that an order of spins or orbitals brings, so the crystal may be unstable against one.", "The values with spin–orbit coupling rest on a further run, with no atom moved and the spins started along c. All the others leave it out.", "The hull is built from a list of measured and predicted phases of these elements, in the same method. Most of those were relaxed by a learned potential and then loosely by DFT, which in a few left the potential's cell as it was.", "The energies of the metals with a U, and of O₂, F₂ and Cl₂, each have a shift that is fitted to measured formation enthalpies.", "The formation energy is relative to bcc Rb, Mn's fitted energy, fcc Ac and solid Br₂.", "Our list of phases has no other structure of this formula, so none was compared.", "Actinium has no stable isotope, so this crystal is radioactive.", "In our tests on five chlorides and bromides, the gap in r²SCAN with a U was up to 1.5 eV too narrow.", "r²SCAN+U+rVV10 can choose the wrong magnetic order, or give one to a crystal that really has none."], "caution": "Some of these results are doubtful; see the notes after them.", "values": {"formation_energy_eV_per_atom": -1.849, "energy_above_hull_meV_per_atom": 96, "band_gap_eV": 4.29, "gap_is_direct": true, "least_direct_gap_eV": 4.29, "density_g_per_cm3": 4.12, "volume_Å3_per_atom": 37.88, "magnetic_order": "antiferromagnetic", "kind_of_order_is_decided_in_this_method": false, "net_moment_μB_per_formula_unit": 0.0, "formation_energy_with_spin_orbit_eV_per_atom": -1.844, "band_gap_with_spin_orbit_eV": 4.25, "dimensions_of_bonding": 3, "is_polar": false, "nearest_neighbours_Å": {"Mn–Br": 2.71, "Ac–Br": 3.04, "Rb–Br": 3.37}, "neighbours": {"Rb": "6 Br at 3.37 Å [RbBr₆ octahedron]", "Mn": "6 Br at 2.71 Å [MnBr₆ octahedron, angles 88 to 96°]", "Ac": "6 Br at 3.04 Å [AcBr₆ octahedron, angles 77 to 96°]", "Br": "1 Mn at 2.71 Å, 1 Ac at 3.04 Å and 1 Rb at 3.37 Å"}, "lowest_mixture_of_other_formulas": [{"formula": "RbMnBr3", "space_group": "Pnma", "share_of_atoms": 0.556, "formation_energy_eV_per_atom": -1.585, "structure_is_by_analogy": true}, {"formula": "AcBr3", "space_group": "P6_3/m", "share_of_atoms": 0.444, "formation_energy_eV_per_atom": -2.394, "structure_is_from": "the Materials Project"}], "energy_above_that_mixture_meV_per_atom": 96}, "structure": {"cell": {"a": 7.493, "c": 14.023}, "sites": [["Rb", "2b", 0, 0, 0], ["Mn", "2c", "1/3", "2/3", 0.25], ["Ac", "2d", "2/3", "1/3", 0.25], ["Br", "12i", 0.0332, 0.3875, 0.1345]], "relaxed_in": "r²SCAN+U+rVV10 (U = 1.7 eV on Mn)", "before_relaxation": {"source": "a calculated one from the Alexandria database", "space_group": "P-31c", "cell": {"a": 7.523, "c": 15.107}, "sites": [["Rb", "2b", 0, 0, 0], ["Mn", "2c", "1/3", "2/3", 0.25], ["Ac", "2d", "2/3", "1/3", 0.25], ["Br", "12i", 0.0332, 0.3864, 0.1426]]}}, "notes_on_the_results": {"notes": ["Through its 6 Br, Mn shares edges with 3 Ac. Through its 6 Br, Ac shares edges with 3 Mn. That count leaves out Rb.", "The magnetic order is undecided, since the lowest states are too close to rank with confidence. The spins lie 7.5 Å or more apart and hardly couple, so they would be paramagnetic at all but the lowest temperatures.", "The gap depends on the order: in r²SCAN+U+rVV10 and on the same k-points, another state, with a net moment of 5.0 μB per formula unit, has a gap that is 0.11 eV narrower.", "Occupations of the d shells' natural orbitals, out of 1 for each spin, with U = 1.7 eV on Mn: Mn, majority 1.00 × 5 and minority 0.09 × 2, 0.02 × 3.", "The band gap is direct, at Γ. The valence bands are as high at A, to within 0.01 eV."]}, "run_times": {"relaxation_and_ground_state": ["The learned potential PET-OMat, first guess at the structure, which DFT may not use (18 atoms): 9 s on 4 vCPUs (AMD EPYC).", "r²SCAN+U+rVV10 single point, 3 runs (18 atoms, 18 k-points, spin-polarised): from 86 s (light settings) to 2.3 min on 4 vCPUs (Intel Xeon), summing to 5.6 min.", "r²SCAN+U+rVV10 single point, 11 runs (spin-polarised, light settings): from 23 s (18 atoms, 32 k-points) to 85 s (36 atoms, 24 k-points) on 16 vCPUs, summing to 9.6 min.", "r²SCAN+U+rVV10 relaxation, 6 runs (spin-polarised): from 58 s (18 atoms, 75 k-points, 2 steps) to 10 min (36 atoms, 12 k-points, 12 steps) on 16 vCPUs, summing to 21 min.", "r²SCAN+U+rVV10 single point with band energies, 3 runs (18 atoms, spin-polarised): from 47 s (75 k-points, bands at 8 k-points) to 2.3 min (75 k-points, bands at 31 k-points) on 16 vCPUs, summing to 3.9 min.", "r²SCAN+U+rVV10+SOC single point with band energies (18 atoms, 12 k-points, bands at 7 k-points): 1.8 min on 16 vCPUs (AMD EPYC).", "Together these used 10 vCPU-hours."]}}